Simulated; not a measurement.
{"formula": "Mg8AuGa2", "space_group": "C2/m", "property": "relaxed structure and formation energy", "method": {"name": "r²SCAN", "program": "dft", "known_error": "On alloys and other crystals with few anions or none in our tests, it missed measured formation enthalpies by 0.05 eV per atom and volumes by 1.5% on average. Its competing phases and elements may have used any of our builds. Put on one zero, their energies agreed within 0.13 meV per atom in nine of ten, but about one magnetic run in fifty ended in another state."}, "notes": ["A learned potential took the relaxation's first steps, and DFT finished it. No distortion of lower symmetry was looked for, except any that an order of spins or orbitals brings, so the crystal may be unstable against one.", "The values with spin–orbit coupling rest on a further run, with no atom moved. All the others leave it out.", "The hull is built from a list of measured and predicted phases of these elements, in the same method. Most of those were relaxed by a learned potential and then loosely by DFT, which in a few left the potential's cell as it was.", "In our tests the cohesive energies of 22 transition metals missed by 0.4 eV per atom on average, and a compound carries its elements' errors in proportion.", "The states at the Fermi level are averaged over about 0.1 eV.", "A label such as Mg1 counts that element's sites, in the structure's order.", "The formation energy is relative to hcp Mg, fcc Au and α-Ga.", "Our list of phases has no other structure of this formula, so none was compared."], "structure": {"cell": {"a": 15.675, "b": 4.567, "c": 6.715, "beta": 113.22}, "sites": [["Mg", "4i", 0.0969, 0, 0.4422], ["Mg", "4i", 0.165, 0, 0.9354], ["Mg", "4i", 0.3095, 0, 0.7246], ["Mg", "4i", 0.4771, 0, 0.2145], ["Au", "2a", 0, 0, 0], ["Ga", "4i", 0.3215, 0, 0.3223]], "relaxed_in": "r²SCAN", "before_relaxation": {"source": "a calculated one from the Alexandria database", "space_group": "C2/m", "cell": {"a": 15.69, "b": 4.656, "c": 6.729, "beta": 112.61}, "sites": [["Mg", "4i", 0.099, 0, 0.4412], ["Mg", "4i", 0.1649, 0, 0.934], ["Mg", "4i", 0.3111, 0, 0.7309], ["Mg", "4i", 0.4777, 0, 0.215], ["Au", "2a", 0, 0, 0], ["Ga", "4i", 0.3197, 0, 0.3215]]}}, "values": {"formation_energy_eV_per_atom": -0.213, "energy_above_hull_meV_per_atom": 35, "cohesive_energy_eV_per_atom": 2.28, "band_gap_eV": 0.0, "states_at_fermi_level_per_eV_per_atom": 0.32, "unenhanced_sommerfeld_coefficient_mJ_per_K2_per_mol_of_atoms": 0.76, "density_g_per_cm3": 3.99, "volume_Å3_per_atom": 20.08, "magnetic_order": "none", "formation_energy_with_spin_orbit_eV_per_atom": -0.219, "band_gap_with_spin_orbit_eV": 0.0, "states_at_fermi_level_with_spin_orbit_per_eV_per_atom": 0.32, "dimensions_of_bonding": 3, "is_polar": false, "nearest_neighbours_Å": {"Mg–Au": 2.75, "Mg–Ga": 2.78}, "neighbours": {"Mg1": "1 Au at 2.75 Å, 2 Ga at 2.79 Å and 7 Mg at 2.97 to 3.42 Å", "Mg2": "3 Ga (1 at 2.78 and 2 at 2.92 Å), 1 Au at 2.79 Å and 8 Mg at 3.05 to 3.35 Å [distorted cuboctahedron]", "Mg3": "3 Ga (1 at 2.78 and 2 at 3.00 Å) and 8 Mg at 3.11 to 3.30 Å", "Mg4": "2 Au at 2.80 Å, 2 Ga at 2.81 and 3.45 Å and 8 Mg at 2.97 to 3.61 Å", "Au": "8 Mg (2 at 2.75, 2 at 2.79 and 4 at 2.80 Å) [distorted cube]", "Ga": "10 Mg (9 at 2.78 to 3.00 and 1 at 3.45 Å)"}, "lowest_mixture_of_other_formulas": [{"formula": "Mg5Ga2", "space_group": "Ibam", "share_of_atoms": 0.636, "formation_energy_eV_per_atom": -0.142, "structure_is_from": "the Materials Project"}, {"formula": "Mg3Au", "space_group": "P6_3cm", "share_of_atoms": 0.364, "formation_energy_eV_per_atom": -0.434, "structure_is_from": "the Materials Project"}], "energy_above_that_mixture_meV_per_atom": 35}, "notes_on_the_results": {"notes": ["No moments survive from a start with parallel spins."]}, "run_times": {"relaxation_and_ground_state": ["The learned potential PET-MAD, first guess at the structure, which DFT may not use (11 atoms): 12 s on 4 vCPUs (AMD EPYC).", "r²SCAN single point, 2 runs (11 atoms): 13 s (160 k-points, light settings) and 19 s (48 k-points, spin-polarised) on 4 vCPUs (AMD EPYC).", "r²SCAN single point, 2 runs (11 atoms): 12 s (160 k-points, spin-polarised, light settings) and 14 s (432 k-points) on 16 vCPUs (AMD EPYC).", "r²SCAN relaxation, 2 runs (11 atoms, 5 steps): 14 s (200 k-points) and 20 s (432 k-points) on 16 vCPUs (AMD EPYC).", "r²SCAN single point with band energies (11 atoms, 192 k-points, bands at 278 k-points): 12 s on 16 vCPUs (AMD EPYC).", "r²SCAN single point with density of states (11 atoms, 135 k-points, 1,080-point k-mesh for the density of states): 11 s on 16 vCPUs (AMD EPYC).", "r²SCAN+SOC single point with density of states (11 atoms, 135 k-points, 1,080-point k-mesh for the density of states): 42 s on 16 vCPUs (AMD EPYC).", "Together these used 36 vCPU-minutes."]}}